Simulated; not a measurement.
{"formula": "InGaUBr6", "space_group": "P-31c", "property": "magnetic ordering temperature, exchange couplings and magnons", "method": {"name": "r²SCAN+U (U = 1 eV on uranium) fit to collinear orders' energies, with a classical Monte Carlo", "program": "The DFT code and UppASD 6.0.2", "known_error": "Our tests had too few crystals with such spins to give its error."}, "notes": ["These values belong to the calculated collinear order, which may well not be the real one, and another order would have others.", "The couplings are from the energies of collinear orders, with the relaxed crystal held. 9 runs were made, in cells of up to 36 atoms. The k-meshes have 16 to 48 points.", "The Curie–Weiss temperature is much rougher than an ordering temperature, and can have the wrong sign where couplings compete.", "With the same couplings, quantum spins S would have mean-field and Curie–Weiss temperatures (S + 1)/S times as large as these classical ones.", "With a U the couplings and magnons may still be too strong. Classical spins order too low, which can hide that in the temperature.", "The remaining notes are on the crystal's structure and ground state.", "The ground state's moments on uranium are the spins alone, without the orbital moments that spin–orbit coupling brings. The real moments on uranium, and their order, may be quite different, or they may vanish.", "In our tests on UO₂, CeO₂ and CeF₃, the gap in r²SCAN+U was about 1 to 3 eV too narrow (against the measured gaps in Chen and Kaltsoyannis, J. Phys. Chem. C 126, 11426, 2022; Lukens et al., Chemical Science, 2023; and Itoh et al., Journal of Luminescence, 2009).", "With spin–orbit coupling a gap in r²SCAN+U is usually too narrow, so it needn't be nearer the real one than the gap without.", "r²SCAN+U can choose the wrong magnetic order, or give one to a crystal that really has none."], "caution": "Some of these results are doubtful; see the notes after them.", "structure": {"cell": {"a": 7.699, "c": 13.448}, "sites": [["In", "2b", 0, 0, 0], ["Ga", "2c", "1/3", "2/3", 0.25], ["U", "2d", "2/3", "1/3", 0.25], ["Br", "12i", 0.0294, 0.3773, 0.63]], "relaxed_in": "r²SCAN+U (U = 1 eV on uranium)", "starting_structure": "a calculated one from the Alexandria database"}, "values": {"curie_temperature_K": null}, "ground_state": {"method": "r²SCAN+U", "program": "dft", "energy_above_hull_meV_per_atom": 105, "magnetic_order": "ferromagnetic", "kind_of_order_is_decided_in_this_method": false}, "notes_on_the_results": {"notes": ["The fit is too poor for any of the figures below to be given as a value. Such a misfit comes from couplings of more than two spins, from orbitals that are filled differently in different orders, or from longer couplings than could be fitted.", "They are fitted to E = −Σ J e·e over pairs of unit vectors, so a positive J favours parallel spins. There are 2 couplings, out to 8.1 Å, which take in those of longer bonds. Of the couplings, 1 is too small to tell from none, and taken as none. The fit misses the energies by 0.03 meV per spin, where those energies span 0.11 meV per spin. The spins are U 2.0 μB, by the orders' net moments. Spin–orbit coupling is left out, and the functional describes the f moments of U badly, so what follows may be far from the truth.", "The chief couplings in meV, each with the first atom's number of such neighbours: U–U −0.01 (6 at 8.06 Å).", "All of one atom's couplings add up to: U −0.08 meV.", "Cooled in UppASD, the model ends in another collinear order, 0.09 meV per spin below this order. In that state the U–U pairs at 8.06 Å that are parallel in this order have a mean cosine of −1.00.", "In a classical Monte Carlo (UppASD) the cooled state orders at 0.24 K, against 0.33 K in mean field. That state isn't the collinear order that was calculated. The order's stiffness depends on distant couplings, which stand in for all longer ones, so the Monte Carlo's figure is rough. The Curie–Weiss temperature is −0.33 K for these classical spins.", "The remaining notes are on the crystal's structure and ground state.", "The magnetic order is undecided, since the lowest states are too close to rank with confidence. The spins lie 7.7 Å or more apart and hardly couple, so they would be paramagnetic at all but the lowest temperatures.", "The gap depends on the order: in r²SCAN+U and on the same k-points, another state, with opposed spins and no net moment, has a gap that is 0.16 eV wider."]}, "run_times": {"this_property": ["r²SCAN+U single point, 9 runs (spin-polarised): from 20 s (18 atoms, 48 k-points) to 2.9 min (36 atoms, 16 k-points) on 16 vCPUs, summing to 13 min.", "UppASD, classical Heisenberg Monte Carlo temperature scan with the model's ground state (2 spins and 6 couplings per cell, supercells of some thousands of spins): 16 s on 16 vCPUs (Intel Xeon).", "Together these used 3.5 vCPU-hours."]}}